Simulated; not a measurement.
{"formula": "Cu2Al6O5(BO3)4", "space_group": "Cm", "property": "relaxed structure and formation energy", "method": {"name": "r²SCAN+U (U = 3 eV on Cu)", "program": "dft", "known_error": "On oxides, oxysalts and halides of mono- and divalent Cu in our tests, each left out of the fit of its elements' energies, it missed measured formation enthalpies by 0.02 eV per atom on average. Its competing phases and elements may have used one too. Put on one zero, their energies agreed within 0.13 meV per atom in nine of ten, but about one magnetic run in fifty ended in another state."}, "notes": ["A learned potential took the relaxation's first steps, and DFT finished it. No distortion of lower symmetry was looked for, except any that an order of spins or orbitals brings, so the crystal may be unstable against one.", "The hull is built from a list of measured and predicted phases of these elements, in the same method. Most of those were relaxed by a learned potential and then loosely by DFT, which in a few left the potential's cell as it was.", "The energies of the metals with a U, and of O₂, F₂ and Cl₂, each have a shift that is fitted to measured formation enthalpies.", "A label such as Cu1 counts that element's sites, in the structure's order.", "Our list of phases has no other structure of this formula, so none was compared.", "The relaxed crystal is itself among the listed phases, one from the Materials Project.", "Its gap is called direct or indirect in the zone of the magnetic cell, which is twice as large as the crystal's primitive cell and folds its bands.", "In our tests on ten oxides and oxychlorides of divalent Cu, the gap in r²SCAN with a U missed measured ones by 0.4 eV on average, and was from 1.0 too narrow to 0.4 too wide.", "r²SCAN+U can choose the wrong magnetic order, or give one to a crystal that really has none."], "caution": "Some of these results are doubtful; see the notes after them.", "structure": {"cell": {"a": 14.792, "b": 5.673, "c": 10.577, "beta": 134.37}, "sites": [["Cu", "2a", 0, 0, 0], ["Cu", "2a", 0.1572, 0, 0.9465], ["Al", "2a", 0.2127, 0, 0.3721], ["Al", "2a", 0.3705, 0, 0.3188], ["Al", "4b", 0.4323, 0.2509, 0.1538], ["Al", "4b", 0.4402, 0.2485, 0.6638], ["B", "2a", 0.4189, 0, 0.8988], ["B", "2a", 0.6814, 0, 0.8902], ["B", "2a", 0.6876, 0, 0.4189], ["B", "2a", 0.9448, 0, 0.4173], ["O", "2a", 0.0432, 0, 0.2302], ["O", "2a", 0.2047, 0, 0.1951], ["O", "2a", 0.3346, 0, 0.1083], ["O", "2a", 0.3969, 0, 0.5156], ["O", "2a", 0.4261, 0, 0.7749], ["O", "2a", 0.5591, 0, 0.2869], ["O", "2a", 0.8111, 0, 0.0338], ["O", "2a", 0.9408, 0, 0.5416], ["O", "2a", 0.9735, 0, 0.7998], ["O", "4b", 0.1146, 0.2952, 0.8182], ["O", "4b", 0.2533, 0.2875, 0.4841], ["O", "4b", 0.4164, 0.2046, 0.964], ["O", "4b", 0.444, 0.2883, 0.3509]], "relaxed_in": "r²SCAN+U (U = 3 eV on Cu)", "before_relaxation": {"source": "a calculated one from the Materials Project", "space_group": "Cm", "cell": {"a": 14.891, "b": 5.736, "c": 10.664, "beta": 134.26}, "sites": [["Cu", "2a", 0, 0, 0], ["Cu", "2a", 0.1596, 0, 0.9458], ["Al", "2a", 0.2154, 0, 0.3754], ["Al", "2a", 0.3723, 0, 0.3211], ["Al", "4b", 0.4364, 0.251, 0.1592], ["Al", "4b", 0.4428, 0.2478, 0.6671], ["B", "2a", 0.4244, 0, 0.9046], ["B", "2a", 0.6852, 0, 0.8968], ["B", "2a", 0.6912, 0, 0.4239], ["B", "2a", 0.9467, 0, 0.4202], ["O", "2a", 0.0464, 0, 0.236], ["O", "2a", 0.2086, 0, 0.2012], ["O", "2a", 0.3383, 0, 0.1119], ["O", "2a", 0.4013, 0, 0.5208], ["O", "2a", 0.4269, 0, 0.7767], ["O", "2a", 0.5628, 0, 0.2949], ["O", "2a", 0.8148, 0, 0.0359], ["O", "2a", 0.9458, 0, 0.5473], ["O", "2a", 0.975, 0, 0.8014], ["O", "4b", 0.1175, 0.2973, 0.8251], ["O", "4b", 0.2565, 0.2881, 0.4875], ["O", "4b", 0.4235, 0.2027, 0.9722], ["O", "4b", 0.4449, 0.2892, 0.3528]]}}, "values": {"formation_energy_eV_per_atom": -2.804, "energy_above_hull_meV_per_atom": 8, "band_gap_eV": 2.51, "gap_is_direct": false, "least_direct_gap_eV": 2.53, "density_g_per_cm3": 3.16, "volume_Å3_per_atom": 10.94, "magnetic_order": "antiferromagnetic", "kind_of_order_is_decided_in_this_method": true, "net_moment_μB_per_formula_unit": 0.0, "dimensions_of_bonding": 3, "is_polar": true, "nearest_neighbours_Å": {"B–O": 1.36, "Al–O": 1.79, "Cu–O": 1.86}, "neighbours": {"Cu1 and Cu2": "5 O at 1.86 to 2.20 Å and 1 Cu at 2.75 Å [CuO₅ trigonal bipyramid]", "Al1 and Al2": "5 O at 1.79 to 1.99 Å [AlO₅ trigonal bipyramid]", "Al3 and Al4": "6 O at 1.83 to 1.99 Å [AlO₆ octahedron, angles 79 to 101°]", "B1, B2, B3 and B4": "3 O at 1.36 to 1.39 Å", "O1 and O3": "3 Al at 1.81 to 1.89 Å and 1 Cu at 1.88 to 2.04 Å", "O2": "2 Al at 1.79 and 1.80 Å (100° apart) and 2 Cu at 2.17 and 2.20 Å", "O4": "4 Al (1 at 1.83, 2 at 1.86 and 1 at 1.99 Å)", "O5, O6, O7, O8, O11 and O13": "1 B at 1.36 to 1.39 Å and 2 Al at 1.85 to 1.99 Å", "O9": "2 Al at 1.83 Å and 2 Cu at 1.86 and 1.97 Å", "O10 and O12": "1 B at 1.36 Å, 1 Al at 1.87 Å and 1 Cu at 1.96 Å"}, "shortest_distances_of_other_pairs_Å": {"Al–Al": 2.76, "Cu–Al": 2.8}, "lowest_mixture_of_other_formulas": [{"formula": "Al5O6(BO3)", "space_group": "Cmc2_1", "share_of_atoms": 0.621, "formation_energy_eV_per_atom": -3.289, "structure_is_from": "the Materials Project"}, {"formula": "CuB2O4", "space_group": "I-42d", "share_of_atoms": 0.338, "formation_energy_eV_per_atom": -2.182, "structure_is_from": "the Materials Project"}, {"formula": "CuO", "space_group": "C2/c", "share_of_atoms": 0.041, "formation_energy_eV_per_atom": -0.813, "structure_is_from": "the Materials Project"}], "energy_above_that_mixture_meV_per_atom": 8}, "notes_on_the_results": {"notes": ["The formation energy is relative to Cu's fitted energy, fcc Al, α-rhombohedral B and O₂'s fitted energy.", "Occupations of the d shells' natural orbitals, out of 1 for each spin, with U = 3 eV on Cu: Cu1, majority 1.00 × 3, 0.99 × 2 and minority 1.00 × 3, 0.99, 0.30; Cu2, majority 1.00 × 3, 0.99 × 2 and minority 1.00 × 3, 0.99, 0.31.", "The electrons with a U may settle in several states, and this is the lowest that a search found in this cell."]}, "run_times": {"relaxation_and_ground_state": ["The learned potential PET-MAD, first guess at the structure, which DFT may not use (29 atoms): 18 s on 4 vCPUs (AMD EPYC).", "r²SCAN+U single point, 6 runs: from 18 s (29 atoms, 36 k-points, light settings) to 73 s (29 atoms, 144 k-points, spin-polarised) on 4 vCPUs, summing to 4.3 min.", "r²SCAN+U single point, 12 runs (spin-polarised, light settings): from 9 s (29 atoms, 36 k-points) to 34 s (58 atoms, 18 k-points) on 16 vCPUs, summing to 3.8 min.", "r²SCAN+U single point, 2 runs (spin-polarised): 6 s (58 atoms, 72 k-points) and 6 s (29 atoms, 144 k-points) on one H100 GPU.", "r²SCAN+U search for the lowest filling of the orbitals, 2 runs (spin-polarised, light settings): 61 s (58 atoms, 6 k-points) and 3.1 min (29 atoms, 12 k-points) on 4 vCPUs (Intel Xeon).", "r²SCAN+U relaxation (29 atoms, 36 k-points, spin-polarised, 6 steps): 15 s on 16 vCPUs (AMD EPYC).", "r²SCAN+U single point with band energies (58 atoms, 72 k-points, bands at 91 k-points, spin-polarised): 3.1 min on 16 vCPUs (Intel Xeon Platinum 8488C).", "r²SCAN+U single point with band energies (58 atoms, 72 k-points, bands at 51 k-points, spin-polarised): 7 s on one H100 GPU.", "Together these used 2.5 vCPU-hours and 18 s of an H100."]}}